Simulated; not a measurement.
{"film": "Rh", "face": "Rh(111)", "precursor": "Rh(C2H4)2Cp", "co_reactants": ["O2", "NH3"], "abbreviations": {"CpH": "cyclopentadiene, C5H6", "Cp": "cyclopentadienyl, C5H5"}, "about": "A calculated cycle of thermal atomic layer deposition (ALD), in growth on one face of the film itself, so it says nothing of nucleation on another material. Its values are calculated, and use a measurement only where they say so. The precursor and the process may never have been tried, and volatility wasn't calculated. * marks an adsorbed species, (g) a gas and (s) a solid. Formulas show which atoms are joined, and no multiple bonds.", "caveat": "In rev-vdW-DF2's tests of this slab with Cl, CO and an adatom, a finer k-mesh than the energies' moved an energy of adsorption by up to 0.01 eV (0.6%), a wider cell (where the site was the same) by 0.04 eV (2.1%), and more held layers by 0.06 eV (3.0%), where the percentages are of those energies' mean size. The clean slab has no moment in rev-vdW-DF2, but r²SCAN+rVV10 has a magnetic state that is 3 meV an atom lower, which isn't used.", "series": ["Thermal ALD on Rh(111) with O2 and then NH3, in which the metal's precursor changes", "Thermal ALD on Rh(111) from Rh(C2H4)2Cp, in which the co-reactant changes", "Thermal ALD from Rh(C2H4)2Cp and O2 and then NH3, in which the film or its face changes"], "conditions": "Rh(C2H4)2Cp at 10 Pa for 2 s, then O2 at 100 Pa for 10 s, then NH3 at 100 Pa for 10 s, each followed by 5 s in vacuum.", "method": {"slab": "The slab was cut from the crystal at rev-vdW-DF2's lattice (a = 3.811 Å), and is 6.6 Å thick, with its lowest 50% of atoms held.", "dft": "Plane-wave PAW DFT in our DFT code. Each adsorbed fragment and each step was calculated alone on a slab about 11 to 14 Å wide. Learned potentials proposed poses and paths, and rev-vdW-DF2 gave the structures and the adsorbates' harmonic vibrations. r²SCAN+rVV10, optB88-vdW and RPBE are single points on those. optB88-vdW is close kin to rev-vdW-DF2, so their agreement shows little. RPBE has no dispersion, and can leave a molecule unbound on those structures, which acts as a false barrier to its landing, so its kinetics means little for bulky precursors.", "network": "The steps were listed by rule: the loss of each ligand, the scissions of small fragments, chosen transfers of H and of ligands, and the ways to volatile products. A step outside that list may be faster. A metal complex or silane that any of our cycles doses is taken only in the pose in which it lands, even where a step makes it on the face. Some have a form that is lower by 0.2 to about 2 eV, so such a step can be far too slow. A larger ligand breaks down only by the one or two routes that a rough search with the learned potential PET-MAD found easiest, and takes H in one order. That choice matters: for one Ru precursor, adding other cycles' carbon fragments cut the growth 7 to 600 times, and the precursor's own deposition thousands of times.", "rates": "Harmonic transition-state theory, on the adsorbates' own modes less a saddle's lowest, with those under 50 cm⁻¹ raised to that, and ideal gases with their full entropy. There's no tunnelling, and equivalent paths count once. Diffusion and a molecule's landing in its adsorbed state are assumed to have no barrier. An atom joins or leaves a solid, with no barrier, as a bare adatom. On a flat face a lone one usually lies well above the solid, so the last ligand may leave more easily at a real step or island. A metal atom can also do so with one of the face's O, as at a kink, and in a further run with one halogen. Either can give etching, which may or may not be real. Where DFT's layers of a compound film's own elements, or of Al or Zn, gather into islands, atoms also pass straight between those and the solids, which can speed etching as well as growth, though a step's values are a lone adatom's. Other atoms first have to leave theirs.", "simulation": "Our own mean-field rate equations, with 15 sites a nm² and nothing fitted to measurements, ran from the clean face for up to 100 cycles. Residues can go on building up for thousands, so even a growth that isn't marked as still changing may later fall, or stop. By-products never return, one with a metal, Si or B but no C or H leaves no faster than its vapour pressure in that functional allows (where it isn't also a reactant, and the calculated solids and 100 Pa of O2 can make it up; RPBE's is often many powers of ten above the others', and can give false etching), and the face keeps its structure. In a cycle, residues stay on top and block the face, and a solid that their chemical potentials favour is only noted. The precursor was also run by itself, on the steps that all its cycles on this face share, and once more with its metal's carbides, nitrides, oxides and phosphides free to grow and one atomic layer of the film within reach. Any carbon of its own can also become graphite, with no barrier, in a third such run, and in no other. In those three its own O, and its N except on a nitride, are crowded as its other fragments are. No other solid has a surface of its own, so the model can miss the growth of an oxide that ends a real window. The cycles ended sooner only where they repeated exactly, or were very slow to integrate. Any others are marked as still changing if their deposit varied by over 5% plus 0.005 atoms a nm² in the last 30, unless they swing. A swing's mean can depend on the time steps. Bare foreign adatoms that are under 1e-20 a site name no solid, unless the face also holds islands of them, or bare carbon chains.", "crowding": "A fragment's binding weakens as in DFT's layers of it, or of one with the same two or more atoms other than H, and steeply beyond the densest, which a small cell can make too sharp for a large ligand. Any other, and NH3, is raised by the layer's spreading pressure times its van der Waals footprint, and if it's volatile by at most its binding. Any attraction in DFT's layers is left out, unless single atoms gather into islands. A gas with a calculated vapour pressure counts as volatile above 1e-4 Pa, a sharp switch that can itself start or stop the growth. Only this cycle's own layers lend their curves, so another cycle on this face may crowd the same fragment differently. A molecule that may lie on top of the layer takes almost no room, so one that evaporates slowly can pile up past a layer. A metal complex's saddle is raised as its reactants are, and any other by the mean of its two sides. There are no hydrogen bonds between unlike species, so NH3 and H2O are hindered too much. In 5678 of our rev-vdW-DF2 calculations of a fragment or a saddle in a layer of another, made after this rule was chosen, the mean rise was 0.52 eV, and 0.80 eV by this rule, whose mean error was 0.50 eV (77% of the rises' mean size). 40% of those layers were of O, CO, Cl or F, and 75% on pure metals. A full layer can jam, since a step's products need their whole size in it, which can give a false lack of growth. Growth can be very sensitive to those sizes: making one residue 7% smaller cut one cycle's a hundredfold, and giving fragments that differ only in H their own sizes, in place of one, moved some onsets by over 200 K, in several functionals alike. The model also assumes that H crowds only H, that bare metal atoms crowd only each other, that a co-reactant's own O, N, halogen, Si, B, Al or Zn species crowd only each other (but for O beside a halide or oxide precursor), and that all the rest crowd each other. In DFT's layers those groups do crowd each other. The assumption stands in for a real layer's defects and for reactions on top of it, so the groups' amounts can add up to more than a real face holds. One further run has a single group. Where a layer was calculated in two cells, and its lone fragment binds more strongly in the wider one than in the narrower, that gain is left out, as is any smaller repulsion."}, "checks_against_measurements": ["This model missed our pass mark against published processes (70% of each outcome right, and temperatures within 50 K, better than guessing their median and 75% in order). So did an earlier version, whose cases guided its changes. It ran at its own doses, on flat faces, and is fitted to no case, but wasn't built blind to any. Growth counted, self-limited or not, at any temperature that the paper tried, unless one foreign solid stayed favoured. The figures are rev-vdW-DF2's. Its new cases are too few for a pass. Of 6 processes that grew the metal, it grew it in 3, but all of those are just old cases with one more dose. In 6 that grew an oxide or a nitride, it grew no metal, but nothing else either. For 7 precursors, its temperatures of decomposition were a mean 219 K from the published ones (42% of the absolute temperature; +162 K with its sign), or 120 K (23%; +40 K) if their carbon can become graphite, against 85 K for guessing their median. Many of the published ones are only upper bounds, and one is disputed. On the old cases, which are no test of the changes, it grew the metal in 19 of the 24 that did (RPBE in 4, and rev-vdW-DF2 in 2 if every adsorbate crowds every other), and wrongly in 3 of the 11 that didn't. It was off by 78 K (16%; +58 K) in 18 lowest reported temperatures of growth, against 47 K for guessing, and by 267 K (50%; +255 K) in 8 of decomposition, or 126 K (24%; +37 K) with graphite, against 86 K. Temperatures outside 50 to 650 °C count as those ends, and without graphite 9 of the 15 precursors didn't decompose below 650 °C. Most of the processes that grew the metal burn the ligands of Ru, Rh or Ir, and none confirms the model's growth from a chloride, or of a silicide or an aluminide.", "Against the tabulated enthalpies of 26 whole reactions of 12 precursors (halides, carbonyls and RuO₄), for each molecule of precursor, the mean absolute error was 1.57 eV (47% of the mean size) in rev-vdW-DF2, 1.59 (47%) in r²SCAN+rVV10, 1.94 (57%) in optB88-vdW and 1.76 (52%) in RPBE. Every one was too far uphill in every method, so the methods' spread doesn't show this error. VASP repeated three of them in all but RPBE, and was a further 0.05 to 0.36 eV uphill (2% to 13% of the error). In rev-vdW-DF2, 93 differences between them of over 0.3 eV (5.1 on average) were 15% off, and 95% had the right sign. So rev-vdW-DF2 missed our pass mark (0.5 eV and 15%). For 3 that burn two precursors' ligands, the mean absolute error was 5.53 eV (8.9% of the mean size) in rev-vdW-DF2, 4.46 (7.1%) in r²SCAN+rVV10, 5.67 (9.1%) in optB88-vdW and 4.88 (7.8%) in RPBE. So rev-vdW-DF2 missed our pass mark (the same).", "Against 15 barriers of small molecules on Ru, Rh, Ir and NiAl, derived from measurements (three are those of functionals that match molecular beams, one of them RPBE), the mean absolute error was 0.41 eV (46% of the mean size) in rev-vdW-DF2, 0.50 (55%) in r²SCAN+rVV10, 0.35 (39%) in optB88-vdW and 0.16 (18%) in RPBE. On average rev-vdW-DF2 put the 7 from the gas 0.56 eV (77%) too low, the 5 splittings on the surface 0.29 eV (31%) too low and the 3 recombinations 0.28 eV (22%) too high. In rev-vdW-DF2, 29 differences between them of over 0.2 eV (0.87 on average) were 58% off, and 86% had the right sign. So rev-vdW-DF2 missed our pass mark (0.2 eV and 25%, with differences under 50% off and 85% right in sign). RPBE met it. Trends between faces are barely tested. No measured case had a halogen, a precursor or a large ligand, or was on Mo or a silicide.", "Against 9 binding energies of H, O and small molecules on Ru, Rh and Ir, derived from measurements, the mean absolute error was 0.33 eV (29% of the mean size) in rev-vdW-DF2, 0.49 (43%) in r²SCAN+rVV10, 0.33 (29%) in optB88-vdW and 0.29 (25%) in RPBE. In rev-vdW-DF2, all of them were too strong. RPBE's error is mostly that of NH₃ and two alkanes, which it binds too weakly or not at all. In rev-vdW-DF2, 7 differences between them of over 0.2 eV (0.61 on average) were 25% off, and 100% had the right sign. So rev-vdW-DF2 missed our pass mark (0.2 eV and 25%, with differences under 50% off and 85% right in sign). Trends between faces are barely tested. No measured case had a halogen, a precursor or a large ligand, or was on Mo or a compound."], "this_network": {"fragments": 92, "steps": {"with a saddle": 161, "with an estimated top": 5, "left out for want of a value": 1}, "layers": 19, "left_out": ["CH2* + O* → CH* + OH*"]}, "how_steps_are_given": "Each functional's list is the reaction energy and the barrier (electronic, in eV), and log10 of the rate constant per second at 200, 300 and 400 °C. All are for the bare face, and count from reactants that lie apart, so crowding changes them. A rate is the constant times each reactant's coverage, and a landing's is for one site at its dose's pressure. The bonds and the prefactor are rev-vdW-DF2's, and the prefactor goes with the electronic barrier at 300 °C. The lists of fastest steps rank only scissions, chosen transfers and desorption, and not additions or most other reverse steps, which may be faster.", "cycle": {"simulation": "rev-vdW-DF2's at 275 °C", "outcome": "self-limited growth", "its last cycle's balance for each Rh atom, to two figures, without traces but with side reactions, which an endless supply of gas can make huge": "Rh(C2H4)2Cp(g) + 8.6 O2(g) → Rh(s) + 0.79 C2H4(g) + 7.4 CO2(g) + 0.064 CO(g) + 2.6 H2(g) + 2.4 H2O(g)", "route": "One closed route along that cycle's net flows, for one unit of Rh. Others run beside it, so its net reaction needn't be the balance. On balance this route takes up no NH3.", "net": {"reaction": "Rh(C2H4)2Cp(g) + 10 O2(g) → Rh(s) + 9 CO2(g) + 9/2 H2(g) + 2 H2O(g)", "electronic energy, and free energy at 200, 300 and 400 °C with each gas at 1 bar, in eV": {"rev-vdW-DF2": [-41.05, -43.85, -44.33, -44.83], "r²SCAN+rVV10": [-40.28, -43.07, -43.55, -44.05], "optB88-vdW": [-41.21, -44.01, -44.49, -44.99], "RPBE": [-40.4, -43.2, -43.68, -44.18]}, "agreement": "The functionals agree on the sign at 300 °C, where they differ by up to 0.94 eV, or 2% of its mean size.", "by_other_methods": {"about": "Enthalpy at 298 K, partly from measurement. The gases and the solid's free atoms are in each method, in Gaussians, with rev-vdW-DF2's vibrations. The atoms condense by their elements' measured enthalpies of sublimation (CRC Handbook, 2000), and a compound forms from its elements in rev-vdW-DF2. It has no spin–orbit coupling, whose lowering of a heavy atom would put deposition further downhill. No rate or simulation uses it. Against the tabulated enthalpies of 12 reductions of gaseous halides and oxides by H₂, the mean absolute error was 0.46 eV (20% of the mean size) in ωB97M-V, 0.55 (23%) in ωB97M(2) and 0.35 (15%) in CCSD(T). So ωB97M-V missed our pass mark (0.5 eV and 15%). On the 26 reactions by which the slabs' methods were checked, the mean absolute error was 0.72 eV (21% of the mean size) in ωB97M-V, 0.85 (25%) in ωB97M(2) and 0.32 (9.4%) in CCSD(T). On the 3 that burn ligands, the mean absolute error was 1.68 eV (2.7% of the mean size) in ωB97M-V, 1.68 (2.7%) in ωB97M(2) and 0.32 (2.1%) in CCSD(T) (on the 1 that gave a value). No scored case had Rh or Ir.", "enthalpy_at_25_°C_eV": {"CCSD(T)": -43.69, "ωB97M-V": -43.34, "ωB97M(2)": -43.03}}}, "doses": [{"dose": "Rh(C2H4)2Cp", "sum": "Rh(C2H4)2Cp(g) + 2 O* → Rh(s) + 2 CCHCHC* + CO2(g) + 9/2 H2(g)", "steps": [{"step": "Rh(C2H4)2Cp(g) → Rh(C2H4)2(Cp)*", "rev-vdW-DF2": [-1.41, 0.0, 3.7, 3.7, 3.7], "r²SCAN+rVV10": [-1.77, 0.0, 3.7, 3.7, 3.7], "optB88-vdW": [-1.38, 0.0, 3.7, 3.7, 3.7], "RPBE": [0.27, 0.27, -3.8, -3.2, -2.7]}, {"step": "Rh(C2H4)2(Cp)* + O* → Rh(C2H4)2* + cyclo[CH(O)CHCHCHCH]*", "note": "Its top isn't a converged saddle, but is held where a learned potential's was.", "rev-vdW-DF2": [-0.9, 0.63, 8.4, 9.2, 9.8], "r²SCAN+rVV10": [-1.0, 0.47, 10.1, 10.6, 11.0], "optB88-vdW": [-0.9, 0.81, 6.4, 7.6, 8.4], "RPBE": [-0.31, 1.56, -1.5, 1.0, 2.8], "log10_prefactor": 14.7}, {"step": "cyclo[CH(O)CHCHCHCH]* → CHCHCHCHCHO*", "rev-vdW-DF2": [-0.4, 0.67, 6.6, 7.7, 8.6], "r²SCAN+rVV10": [-0.53, 0.69, 6.4, 7.6, 8.5], "optB88-vdW": [-0.37, 0.67, 6.5, 7.7, 8.6], "RPBE": [-0.3, 0.68, 6.4, 7.6, 8.5], "bonds_at_the_saddle": "C–C 2.02 Å", "log10_prefactor": 13.7}, {"step": "Rh(C2H4)2* → Rh(C2H4)* + C2H4*", "rev-vdW-DF2": [-0.11, 0.09, 11.3, 11.4, 11.5], "r²SCAN+rVV10": [-0.08, 0.11, 11.2, 11.4, 11.5], "optB88-vdW": [-0.11, 0.11, 11.2, 11.3, 11.4], "RPBE": [-0.23, 0.16, 10.7, 10.9, 11.1], "bonds_at_the_saddle": "Rh–C 2.60 Å", "log10_prefactor": 12.3}, {"step": "CHCHCHCHCHO* → CHCHCHCHCO* + H*", "rev-vdW-DF2": [-0.44, 0.36, 10.7, 11.1, 11.4], "r²SCAN+rVV10": [-0.47, 0.35, 10.8, 11.2, 11.5], "optB88-vdW": [-0.35, 0.44, 9.8, 10.4, 10.8], "RPBE": [-0.46, 0.35, 10.8, 11.2, 11.5], "bonds_at_the_saddle": "C–H 1.49 Å", "log10_prefactor": 14.3}, {"step": "CHCHCHCHCO* → CCHCHCHCO* + H*", "rev-vdW-DF2": [0.01, 0.6, 8.4, 9.3, 9.9], "r²SCAN+rVV10": [-0.09, 0.59, 8.4, 9.3, 10.0], "optB88-vdW": [0.09, 0.68, 7.5, 8.6, 9.3], "RPBE": [0.07, 0.63, 8.0, 9.0, 9.7], "bonds_at_the_saddle": "C–H 1.56 Å", "log10_prefactor": 14.5}, {"step": "CCHCHCHCO* → CHCHCHC* + CO*", "rev-vdW-DF2": [-0.66, 0.7, 6.7, 8.0, 8.8], "r²SCAN+rVV10": [-0.68, 0.77, 6.0, 7.3, 8.3], "optB88-vdW": [-0.6, 0.71, 6.6, 7.9, 8.8], "RPBE": [-0.77, 0.53, 8.6, 9.5, 10.1], "bonds_at_the_saddle": "C–C 1.82 Å", "log10_prefactor": 14.1}, {"step": "Rh(C2H4)* → Rh* + C2H4*", "rev-vdW-DF2": [0.35, 0.52, 6.8, 7.7, 8.4], "r²SCAN+rVV10": [0.32, 0.46, 7.4, 8.2, 8.8], "optB88-vdW": [0.35, 0.52, 6.7, 7.7, 8.3], "RPBE": [0.61, 0.83, 3.4, 4.9, 6.0], "bonds_at_the_saddle": "Rh–C 2.78 Å", "log10_prefactor": 12.3}, {"step": "C2H4* → CH2CH* + H*", "times": "2", "rev-vdW-DF2": [-0.07, 0.45, 9.0, 9.5, 9.9], "r²SCAN+rVV10": [-0.17, 0.44, 9.0, 9.6, 10.0], "optB88-vdW": [0.08, 0.56, 7.8, 8.6, 9.1], "RPBE": [0.13, 0.62, 7.2, 8.1, 8.7], "bonds_at_the_saddle": "C–H 1.61 Å", "log10_prefactor": 13.5}, {"step": "CH2CH* → C2H2* + H*", "times": "2", "rev-vdW-DF2": [-0.42, 0.22, 11.4, 11.7, 11.9], "r²SCAN+rVV10": [-0.46, 0.21, 11.4, 11.7, 11.9], "optB88-vdW": [-0.37, 0.27, 10.8, 11.2, 11.5], "RPBE": [-0.35, 0.28, 10.8, 11.1, 11.4], "bonds_at_the_saddle": "C–H 1.50 Å", "log10_prefactor": 13.6}, {"step": "C2H2* → 2 CH*", "rev-vdW-DF2": [-0.46, 0.68, 6.0, 7.1, 8.0], "r²SCAN+rVV10": [-0.57, 0.65, 6.3, 7.4, 8.2], "optB88-vdW": [-0.4, 0.73, 5.4, 6.7, 7.6], "RPBE": [-0.4, 0.72, 5.5, 6.8, 7.7], "bonds_at_the_saddle": "C–C 2.31 Å", "log10_prefactor": 13.1}, {"step": "C2H2* → CHC* + H*", "rev-vdW-DF2": [0.27, 0.97, 4.6, 6.2, 7.3], "r²SCAN+rVV10": [0.17, 0.93, 5.1, 6.6, 7.7], "optB88-vdW": [0.4, 1.09, 3.3, 5.1, 6.4], "RPBE": [0.39, 1.09, 3.3, 5.1, 6.4], "bonds_at_the_saddle": "C–H 1.61 Å", "log10_prefactor": 14.7}, {"step": "CHC* + CH* → CHCHC*", "rev-vdW-DF2": [0.07, 1.21, 0.1, 2.3, 3.9], "r²SCAN+rVV10": [0.16, 1.35, -1.4, 1.2, 2.9], "optB88-vdW": [0.0, 1.17, 0.5, 2.7, 4.2], "RPBE": [0.01, 1.19, 0.3, 2.5, 4.1], "bonds_at_the_saddle": "C–C 2.00 Å", "log10_prefactor": 13.0}, {"step": "CHCHC* + CH* → CHCHCHC*", "rev-vdW-DF2": [0.0, 0.92, 3.0, 4.7, 5.9], "r²SCAN+rVV10": [0.09, 1.05, 1.6, 3.6, 5.0], "optB88-vdW": [0.0, 0.94, 2.7, 4.5, 5.7], "RPBE": [0.01, 0.95, 2.7, 4.5, 5.7], "bonds_at_the_saddle": "C–C 1.94 Å", "log10_prefactor": 12.8}, {"step": "CHCHCHC* → CCHCHC* + H*", "times": "2", "rev-vdW-DF2": [-0.25, 0.33, 10.8, 11.2, 11.5], "r²SCAN+rVV10": [-0.31, 0.3, 11.0, 11.4, 11.7], "optB88-vdW": [-0.21, 0.38, 10.2, 10.7, 11.1], "RPBE": [-0.23, 0.36, 10.4, 10.9, 11.3], "bonds_at_the_saddle": "C–H 1.57 Å", "log10_prefactor": 14.1}, {"step": "CO* + O* → CO2*", "rev-vdW-DF2": [0.95, 1.43, -2.1, 0.6, 2.5], "r²SCAN+rVV10": [1.12, 1.54, -3.2, -0.3, 1.7], "optB88-vdW": [0.86, 1.39, -1.6, 1.0, 2.9], "RPBE": [0.38, 1.36, -1.2, 1.3, 3.1], "bonds_at_the_saddle": "O–C 1.78 Å", "log10_prefactor": 13.2}, {"step": "CO2* → CO2(g)", "rev-vdW-DF2": [0.17, 0.17, 12.3, 12.4, 12.5], "r²SCAN+rVV10": [0.27, 0.27, 11.3, 11.6, 11.8], "optB88-vdW": [0.23, 0.23, 11.7, 11.9, 12.1], "RPBE": [-0.11, 0.0, 13.0, 13.1, 13.1], "log10_prefactor": 14.0}, {"step": "2 H* → H2*, with no saddle by assumption", "times": "9/2", "note": "Many starts of H2* fell apart as they relaxed on the learned potential PET-MAD, so the simulation lets it split and rejoin with no saddle, beside any path that has one. DFT didn't test that.", "reaction_energy_eV": {"rev-vdW-DF2": 0.57, "r²SCAN+rVV10": 0.62, "optB88-vdW": 0.53, "RPBE": 0.53}}, {"step": "H2* → H2(g)", "times": "9/2", "rev-vdW-DF2": [0.47, 0.47, 9.4, 10.2, 10.7], "r²SCAN+rVV10": [0.65, 0.65, 7.4, 8.6, 9.3], "optB88-vdW": [0.39, 0.39, 10.3, 10.9, 11.3], "RPBE": [0.22, 0.22, 12.0, 12.3, 12.6], "log10_prefactor": 14.3}, {"step": "Rh* → Rh(s)", "reaction_energy_eV": {"rev-vdW-DF2": -1.55, "r²SCAN+rVV10": -1.62, "optB88-vdW": -1.47, "RPBE": -1.36}}]}, {"dose": "O2", "sum": "2 CCHCHC* + 10 O2(g) → 8 CO2(g) + 2 H2O(g) + 2 O*", "steps": [{"step": "O2(g) → O2*", "times": "10", "rev-vdW-DF2": [-1.7, 0.0, 5.2, 5.1, 5.1], "r²SCAN+rVV10": [-1.71, 0.0, 5.2, 5.1, 5.1], "optB88-vdW": [-1.73, 0.0, 5.2, 5.1, 5.1], "RPBE": [-0.92, 0.0, 5.2, 5.1, 5.1]}, {"step": "O2* → 2 O*", "times": "10", "rev-vdW-DF2": [-2.72, 0.09, 12.3, 12.4, 12.5], "r²SCAN+rVV10": [-2.93, 0.15, 11.6, 11.9, 12.0], "optB88-vdW": [-2.72, 0.08, 12.4, 12.5, 12.6], "RPBE": [-2.58, 0.11, 12.0, 12.2, 12.3], "bonds_at_the_saddle": "O–O 1.65 Å", "log10_prefactor": 13.2}, {"step": "CCHCHC* + O* → CCHCHCO*", "times": "2", "rev-vdW-DF2": [0.0, 1.73, -4.7, -1.5, 0.8], "r²SCAN+rVV10": [0.07, 1.94, -6.9, -3.3, -0.8], "optB88-vdW": [-0.02, 1.65, -3.8, -0.8, 1.4], "RPBE": [-0.1, 1.61, -3.4, -0.4, 1.7], "bonds_at_the_saddle": "C–O 1.89 Å", "log10_prefactor": 13.8}, {"step": "CCHCHCO* → CHCHC* + CO*", "times": "2", "rev-vdW-DF2": [-0.43, 0.87, 4.9, 6.5, 7.6], "r²SCAN+rVV10": [-0.47, 0.92, 4.3, 6.0, 7.2], "optB88-vdW": [-0.42, 0.87, 4.9, 6.5, 7.6], "RPBE": [-0.56, 0.68, 6.9, 8.1, 9.0], "bonds_at_the_saddle": "C–C 1.80 Å", "log10_prefactor": 14.1}, {"step": "CHCHC* → CCHC* + H*", "times": "2", "rev-vdW-DF2": [0.23, 0.75, 6.4, 7.6, 8.4], "r²SCAN+rVV10": [0.19, 0.75, 6.4, 7.6, 8.4], "optB88-vdW": [0.32, 0.84, 5.5, 6.8, 7.8], "RPBE": [0.29, 0.81, 5.8, 7.1, 8.0], "bonds_at_the_saddle": "C–H 1.63 Å", "log10_prefactor": 14.2}, {"step": "CCHC* → CHC* + C*", "times": "2", "rev-vdW-DF2": [-0.02, 1.13, 2.1, 4.2, 5.6], "r²SCAN+rVV10": [-0.18, 1.13, 2.2, 4.2, 5.6], "optB88-vdW": [0.04, 1.13, 2.2, 4.2, 5.6], "RPBE": [0.07, 1.18, 1.6, 3.7, 5.2], "bonds_at_the_saddle": "C–C 2.15 Å", "log10_prefactor": 14.1}, {"step": "CHC* → CH* + C*", "times": "2", "rev-vdW-DF2": [-0.45, 0.87, 3.6, 5.2, 6.3], "r²SCAN+rVV10": [-0.57, 0.85, 3.9, 5.4, 6.5], "optB88-vdW": [-0.45, 0.86, 3.7, 5.2, 6.3], "RPBE": [-0.42, 0.87, 3.6, 5.1, 6.3], "bonds_at_the_saddle": "C–C 2.29 Å", "log10_prefactor": 12.8}, {"step": "CH* + O* → HCO*", "times": "2", "rev-vdW-DF2": [0.4, 1.68, -4.6, -1.5, 0.7], "r²SCAN+rVV10": [0.52, 1.84, -6.3, -2.9, -0.4], "optB88-vdW": [0.36, 1.69, -4.6, -1.5, 0.7], "RPBE": [0.28, 1.66, -4.4, -1.3, 0.9], "bonds_at_the_saddle": "C–O 1.81 Å", "log10_prefactor": 13.3}, {"step": "HCO* → CO* + H*", "times": "2", "rev-vdW-DF2": [-1.08, 0.34, 10.3, 10.8, 11.2], "r²SCAN+rVV10": [-1.15, 0.31, 10.7, 11.2, 11.5], "optB88-vdW": [-1.01, 0.39, 9.8, 10.4, 10.9], "RPBE": [-1.15, 0.35, 10.2, 10.8, 11.2], "bonds_at_the_saddle": "C–H 1.19 Å", "log10_prefactor": 13.9}, {"step": "C* + O* → CO*", "times": "4", "rev-vdW-DF2": [-0.96, 1.84, -6.1, -2.7, -0.3], "r²SCAN+rVV10": [-0.79, 2.03, -8.2, -4.4, -1.8], "optB88-vdW": [-1.0, 1.84, -6.1, -2.7, -0.3], "RPBE": [-1.24, 1.8, -5.7, -2.4, 0.0], "bonds_at_the_saddle": "C–O 1.86 Å", "log10_prefactor": 13.5}, {"step": "CO* + O* → CO2*", "times": "8", "values": "as above"}, {"step": "CO2* → CO2(g)", "times": "8", "values": "as above"}, {"step": "H* + O* → OH*", "times": "4", "rev-vdW-DF2": [0.29, 1.29, 0.6, 2.9, 4.5], "r²SCAN+rVV10": [0.29, 1.4, -0.6, 1.9, 3.7], "optB88-vdW": [0.25, 1.3, 0.4, 2.8, 4.4], "RPBE": [0.3, 1.27, 0.8, 3.1, 4.7], "bonds_at_the_saddle": "O–H 1.36 Å", "log10_prefactor": 14.2}, {"step": "2 OH* → H2O* + O*", "times": "2", "rev-vdW-DF2": [-0.26, 0.11, 12.1, 12.2, 12.2], "r²SCAN+rVV10": [-0.11, 0.26, 10.5, 10.9, 11.1], "optB88-vdW": [-0.26, 0.11, 12.1, 12.2, 12.2], "RPBE": [-0.53, 0.0, 13.0, 13.1, 13.1], "bonds_at_the_saddle": "O–H 1.32 Å, H–O 1.14 Å", "log10_prefactor": 13.2}, {"step": "H2O* → H2O(g)", "times": "2", "rev-vdW-DF2": [0.5, 0.5, 10.1, 10.8, 11.3], "r²SCAN+rVV10": [0.64, 0.64, 8.6, 9.6, 10.2], "optB88-vdW": [0.51, 0.51, 10.0, 10.7, 11.2], "RPBE": [0.08, 0.08, 13.0, 13.1, 13.1], "log10_prefactor": 15.2}]}]}, "competing_reactions": {"fastest_steps_of_each_reactant_and_ligand": {"Rh(C2H4)2(Cp)*": [{"step": "Rh(C2H4)2(Cp)* + O* → Rh(C2H4)2* + cyclo[CH(O)CHCHCHCH]*", "values": "as above"}, {"step": "Rh(C2H4)2(Cp)* → Rh(C2H4)2* + (Cp)*", "note": "Its top isn't a converged saddle, but is held where a learned potential's was.", "rev-vdW-DF2": [-1.89, 0.54, 8.0, 8.9, 9.6], "r²SCAN+rVV10": [-2.1, 0.61, 7.2, 8.3, 9.0], "optB88-vdW": [-1.87, 0.51, 8.3, 9.2, 9.8], "RPBE": [-1.26, 0.46, 8.8, 9.6, 10.2], "log10_prefactor": 13.7}, {"step": "Rh(C2H4)2(Cp)* → Rh(cyclo[CCHCHCHCH])(C2H4)2* + H*", "rev-vdW-DF2": [-1.73, 0.59, 7.9, 8.8, 9.4], "r²SCAN+rVV10": [-1.95, 0.61, 7.6, 8.6, 9.3], "optB88-vdW": [-1.64, 0.6, 7.7, 8.7, 9.3], "RPBE": [-0.91, 0.58, 8.0, 8.9, 9.5], "bonds_at_the_saddle": "C–H 1.56 Å", "log10_prefactor": 13.9}, {"step": "Rh(C2H4)2(Cp)* → Rh(C2H4)2Cp(g)", "rev-vdW-DF2": [1.41, 1.41, 2.7, 5.2, 6.9], "r²SCAN+rVV10": [1.77, 1.77, -1.2, 2.0, 4.2], "optB88-vdW": [1.38, 1.38, 3.0, 5.5, 7.2], "RPBE": [-0.27, 0.0, 13.0, 13.1, 13.1], "log10_prefactor": 17.6}], "O2*": [{"step": "O2* → 2 O*", "values": "as above"}, {"step": "O2* → O2(g)", "rev-vdW-DF2": [1.7, 1.7, -1.0, 2.1, 4.2], "r²SCAN+rVV10": [1.71, 1.71, -1.1, 2.0, 4.1], "optB88-vdW": [1.73, 1.73, -1.3, 1.8, 3.9], "RPBE": [0.92, 0.92, 7.3, 8.9, 10.0], "log10_prefactor": 17.0}], "NH3*": [{"step": "NH3* → NH3(g)", "rev-vdW-DF2": [1.14, 1.14, 4.3, 6.2, 7.5], "r²SCAN+rVV10": [1.26, 1.26, 3.0, 5.1, 6.5], "optB88-vdW": [1.13, 1.13, 4.4, 6.2, 7.5], "RPBE": [0.59, 0.59, 10.1, 11.0, 11.6], "log10_prefactor": 16.2}, {"step": "NH3* + O* → NH2* + OH*", "rev-vdW-DF2": [0.42, 1.04, 2.2, 4.0, 5.2], "r²SCAN+rVV10": [0.34, 1.04, 2.1, 3.9, 5.2], "optB88-vdW": [0.44, 1.03, 2.2, 4.0, 5.3], "RPBE": [0.59, 1.06, 1.9, 3.7, 5.0], "bonds_at_the_saddle": "N–H 2.11 Å, H–O 0.99 Å", "log10_prefactor": 13.1}, {"step": "NH3* + NH* → 2 NH2*", "rev-vdW-DF2": [0.42, 1.15, 1.4, 3.3, 4.6], "r²SCAN+rVV10": [0.39, 1.19, 1.0, 2.9, 4.3], "optB88-vdW": [0.41, 1.15, 1.4, 3.3, 4.6], "RPBE": [0.48, 1.18, 1.1, 3.1, 4.4], "bonds_at_the_saddle": "N–H 1.21 Å, H–N 1.38 Å", "log10_prefactor": 13.4}, {"step": "NH3* → NH2* + H*", "rev-vdW-DF2": [0.13, 1.37, -0.7, 1.6, 3.2], "r²SCAN+rVV10": [0.05, 1.38, -0.8, 1.5, 3.1], "optB88-vdW": [0.19, 1.42, -1.3, 1.1, 2.7], "RPBE": [0.29, 1.52, -2.3, 0.2, 2.0], "bonds_at_the_saddle": "N–H 1.43 Å", "log10_prefactor": 13.6}], "C2H4*": [{"step": "C2H4* → CH2CH* + H*", "values": "as above"}, {"step": "C2H4* → C2H4(g)", "rev-vdW-DF2": [1.26, 1.26, 3.3, 5.4, 6.9], "r²SCAN+rVV10": [1.49, 1.49, 0.7, 3.3, 5.1], "optB88-vdW": [1.23, 1.23, 3.6, 5.7, 7.2], "RPBE": [0.51, 0.51, 11.2, 12.0, 12.5], "log10_prefactor": 16.5}, {"step": "C2H4* → 2 CH2*", "rev-vdW-DF2": [0.23, 1.23, 0.4, 2.6, 4.1], "r²SCAN+rVV10": [0.11, 1.25, 0.2, 2.4, 3.9], "optB88-vdW": [0.42, 1.32, -0.6, 1.7, 3.4], "RPBE": [0.47, 1.39, -1.3, 1.1, 2.8], "bonds_at_the_saddle": "C–C 1.97 Å", "log10_prefactor": 13.4}], "(Cp)*": [{"step": "(Cp)* → cyclo[CCHCHCHCH]* + H*", "rev-vdW-DF2": [0.69, 1.13, 2.8, 4.7, 6.0], "r²SCAN+rVV10": [0.66, 1.16, 2.6, 4.5, 5.9], "optB88-vdW": [0.74, 1.19, 2.3, 4.2, 5.6], "RPBE": [0.74, 1.19, 2.3, 4.2, 5.6], "bonds_at_the_saddle": "C–H 1.71 Å", "log10_prefactor": 14.7}, {"step": "(Cp)* → CHCHCHCHCH*", "rev-vdW-DF2": [0.36, 1.14, 1.6, 3.6, 5.0], "r²SCAN+rVV10": [0.31, 1.17, 1.3, 3.3, 4.8], "optB88-vdW": [0.44, 1.2, 0.9, 3.0, 4.5], "RPBE": [0.47, 1.23, 0.6, 2.8, 4.3], "bonds_at_the_saddle": "C–C 1.99 Å", "log10_prefactor": 13.6}, {"step": "(Cp)* + O* → cyclo[CCHCHCHCH]* + OH*", "rev-vdW-DF2": [0.98, 1.73, -3.6, -0.7, 1.5], "r²SCAN+rVV10": [0.95, 1.82, -4.6, -1.4, 0.8], "optB88-vdW": [1.0, 1.76, -4.0, -0.9, 1.2], "RPBE": [1.04, 1.77, -4.0, -1.0, 1.2], "bonds_at_the_saddle": "C–H 1.57 Å, H–O 1.13 Å", "log10_prefactor": 14.6}]}, "the_precursor_alone": {"about": "One dose and purge of the precursor on the clean face at 400 °C, in rev-vdW-DF2's simulation.", "gases_given_off_less_taken_up_per_nm2": {"H2(g)": 6.1, "C2H4(g)": 2.4, "Rh(C2H4)2Cp(g)": -2.3}, "left_on_each_nm2": {"CCHCHC*": 3.1, "CCHCHCHC*": 0.63, "C*": 0.25}, "one_of_its_routes": "Rh(C2H4)2Cp(g) → Rh(s) + CCHCHCHC* + 2 C2H4(g) + H2(g)", "steps": [{"step": "Rh(C2H4)2Cp(g) → Rh(C2H4)2(Cp)*", "values": "as above"}, {"step": "Rh(C2H4)2(Cp)* → Rh(cyclo[CCHCHCHCH])(C2H4)2* + H*", "values": "as above"}, {"step": "Rh(cyclo[CCHCHCHCH])(C2H4)2* → Rh(C2H4)2* + cyclo[CCHCHCHCH]*", "rev-vdW-DF2": [0.53, 0.53, 7.2, 8.2, 8.9], "r²SCAN+rVV10": [0.51, 0.61, 6.2, 7.4, 8.2], "optB88-vdW": [0.51, 0.51, 7.9, 8.8, 9.4], "RPBE": [0.4, 0.4, 8.7, 9.5, 10.0], "bonds_at_the_saddle": "Rh–C 2.85 Å", "log10_prefactor": 12.9}, {"step": "Rh(C2H4)2* → Rh(C2H4)* + C2H4*", "values": "as above"}, {"step": "cyclo[CCHCHCHCH]* → CHCHCHCHC*", "rev-vdW-DF2": [-0.57, 0.85, 4.3, 5.8, 6.9], "r²SCAN+rVV10": [-0.67, 0.87, 4.1, 5.6, 6.7], "optB88-vdW": [-0.51, 0.9, 3.8, 5.4, 6.5], "RPBE": [-0.5, 0.89, 3.9, 5.4, 6.6], "bonds_at_the_saddle": "C–C 1.98 Å", "log10_prefactor": 13.3}, {"step": "CHCHCHCHC* → CCHCHCHC* + H*", "rev-vdW-DF2": [-0.23, 0.39, 10.6, 11.1, 11.6], "r²SCAN+rVV10": [-0.3, 0.35, 11.0, 11.5, 11.9], "optB88-vdW": [-0.21, 0.42, 10.2, 10.8, 11.3], "RPBE": [-0.27, 0.37, 10.8, 11.3, 11.7], "bonds_at_the_saddle": "C–H 1.50 Å", "log10_prefactor": 14.5}, {"step": "Rh(C2H4)* → Rh* + C2H4*", "values": "as above"}, {"step": "C2H4* → C2H4(g)", "times": "2", "values": "as above"}, {"step": "2 H* → H2*, with no saddle by assumption", "values": "as above"}, {"step": "H2* → H2(g)", "values": "as above"}, {"step": "Rh* → Rh(s)", "values": "as above"}]}, "by_thermodynamics": {"about": "Each reactant's most favourable overall reaction by itself or with the film, whatever its rate, among the calculated solids and this network's gases, by rev-vdW-DF2's free energy at 300 °C.", "Rh(C2H4)2Cp": {"reaction": "Rh(C2H4)2Cp(g) → Rh(s) + 23/4 C(s) + 13/4 CH4(g)", "electronic energy, and free energy at 200, 300 and 400 °C with each gas at 1 bar, in eV": {"rev-vdW-DF2": [-4.73, -6.01, -6.25, -6.48], "r²SCAN+rVV10": [-4.85, -6.12, -6.36, -6.59], "optB88-vdW": [-4.82, -6.1, -6.34, -6.57], "RPBE": [-3.99, -5.27, -5.51, -5.74]}, "agreement": "The functionals agree on the sign at 300 °C, where they differ by up to 0.85 eV, or 14% of its mean size."}, "O2": {"reaction": "Rh(s) + O2(g) → RhO2(s)", "electronic energy, and free energy at 200, 300 and 400 °C with each gas at 1 bar, in eV": {"rev-vdW-DF2": [-2.83, -1.84, -1.65, -1.45], "r²SCAN+rVV10": [-3.03, -2.04, -1.85, -1.66], "optB88-vdW": [-3.05, -2.07, -1.87, -1.68], "RPBE": [-1.83, -0.85, -0.65, -0.46]}, "agreement": "The functionals agree on the sign at 300 °C, where they differ by up to 1.22 eV, or 81% of its mean size."}, "NH3": {"reaction": "NH3(g) → 3/2 H2(g) + 1/2 N2(g)", "electronic energy, and free energy at 200, 300 and 400 °C with each gas at 1 bar, in eV": {"rev-vdW-DF2": [0.84, -0.01, -0.12, -0.24], "r²SCAN+rVV10": [0.99, 0.14, 0.03, -0.09], "optB88-vdW": [0.77, -0.08, -0.19, -0.31], "RPBE": [0.8, -0.05, -0.16, -0.28]}, "agreement": "The functionals disagree on the sign at 300 °C, where they differ by up to 0.22 eV, or 176% of its mean size."}}, "decomposition_in_the_gas": {"method": "Single points in Gaussian bases in our DFT code, on PBE0-D3(BJ) structures, for the single steps that a search with the learned potential OrbMol-v2 found likeliest. Saddles have transition-state theory's rates, and bonds that break without one a ceiling, from rejoining at every collision. The rates are for 10 Pa of the vapour in 100 Pa of N2, and are forward ones alone, so less is lost where the products rejoin. Surfaces, chains and routes of several steps aren't counted, and can be far faster. Against 5 measured rates of silanes' and aluminium alkyls' eliminations at high pressure, the rates were off by a mean factor of 18.1 in ωB97M-V, 19.8 in PBE0-D3(BJ) and 86.0 in r²SCAN-D4. As free-energy barriers, in ωB97M-V, 8 differences between them of over 0.2 eV (0.68 on average) were 29% off, and 100% had the right sign. So ωB97M-V missed our pass mark (tenfold, with differences under 50% off and 85% right in sign). No transition metal's rate was checked, nor the slowing at low pressure. These rates aren't in the simulation.", "Rh(C2H4)2Cp": {"fastest_at_400_°C": "Rh(C2H4)2Cp → Rh(C2H4)Cp + C2H4", "log10 of a ceiling on the calculated channels' forward rate per second at 200, 300 and 400 °C": {"ωB97M-V": [0.8, 3.8, 5.6], "PBE0-D3(BJ)": [-0.7, 2.6, 4.8], "r²SCAN-D4": [-1.7, 1.7, 4.1], "ωB97M(2)": [-1.8, 1.7, 4.1], "CCSD(T)": [-0.9, 2.4, 4.7]}}, "O2": {"fastest_at_400_°C": "O2 → 2 O", "log10 of a ceiling on the calculated channels' forward rate per second at 200, 300 and 400 °C": {"ωB97M-V": [-48.3, -38.7, -32.0], "PBE0-D3(BJ)": [-49.1, -39.4, -32.5], "r²SCAN-D4": [-51.4, -41.2, -34.1], "ωB97M(2)": [-47.9, -38.4, -31.7], "CCSD(T)": [-45.8, -36.6, -30.2]}}, "NH3": {"fastest_at_400_°C": "NH3 → NH2 + H", "log10 of a ceiling on the calculated channels' forward rate per second at 200, 300 and 400 °C": {"ωB97M-V": [-38.2, -29.6, -23.6], "PBE0-D3(BJ)": [-36.8, -28.6, -22.7], "r²SCAN-D4": [-36.3, -28.1, -22.3], "ωB97M(2)": [-38.4, -29.8, -23.8], "CCSD(T)": [-37.9, -29.4, -23.5]}}}}, "simulated_growth": {"about": "Simulated every 25 °C. Growth is the metal's atoms a nm² in the last cycle, and counts from 0.15. It's unlimited, as in chemical vapour deposition, if it's over 30 or if a dose of the precursor by itself still deposits over a quarter as much after 200 to 1,900 s of it, on the shared steps, which lack any traps or routes that this cycle's add. That deposit may then still be changing, by tenfold or more. What one reactant deposits otherwise is named at about that share, and etching is a net loss of the metal. Such rates assume an endless supply of gas. Self-limited growth needn't be saturated, since the cycle may clear the residues that stop a reactant by itself. A window is where growth is self-limited, the metal's share of the deposit is within 9 at.% of the film's, the precursor doesn't go on depositing with its residues, and no foreign solid is named. One is named only if it's favoured at the end of every dose (in unlimited growth, of the precursor's), among the elements and the incomplete set of compounds, nearly all binary, that were calculated. The face also has to hold over one atom a nm² of each of its foreign elements, even if only in whole ligands, so a solid may be favoured within a window too. Of several, the one that gains most for each of its atoms is named, though another may be more stable. Where the cycles swing, and no solid passes that test in all of them, one that passes it in over half of them is named. All four functionals put every checked deposition from a halide, a carbonyl or RuO4 too far uphill, by about half of its enthalpy's mean size, so a lack of growth, or etching, may be false even where they agree.", "doubt": "The precursor's carbon has no sink in the model's main runs, so any that stays shuts the face, and limits the growth by assumption. A lack of deposition by the precursor alone, or a window's upper end, is therefore no sign that it's stable. In the other limit, if its carbon can also become graphite with no barrier, which may be too easy, the precursor alone first goes on depositing at 350 °C in rev-vdW-DF2. Only bare C atoms and chains become graphite, so any other fragments can jam the face, and delay that by over 100 K. RhO2 leaves as fast as its vapour pressure in the model allows at 350 to 400 °C in RPBE. That rate is an upper bound, and the pressure can be several powers of ten off, so any etching, onset or end of growth there is unsure. Up to 400 °C the film is etched as RhO2 in only some functionals (375 to 400 °C in RPBE), so that may be their error. At 375 °C that gas's vapour pressure is about 1e-17 Pa in rev-vdW-DF2, 1e-23 Pa in r²SCAN+rVV10, 1e-18 Pa in optB88-vdW and 1e-5 Pa in RPBE.", "rev-vdW-DF2": {"outcomes": {"50 to 100 °C": "no growth of Rh, with solid C favoured", "125 °C": "self-limited growth, with solid C favoured", "150 to 650 °C": "self-limited growth"}, "°C": [100, 150, 200, 250, 300, 350, 400], "Rh in a cycle": [0.14, 1.9, 2.4, 2.7, 2.8, 3.0, 2.3], "Rh from the precursor alone, with no sink for its carbon": [0.012, 0, 0, 0, 0, 0.0053, 0], "Rh from the precursor alone, if its residues can form solids, and its carbon graphite, with no barrier": [0.028, 0, 0, 0, 0, 0.2, 3.4], "still_changing_in_the_last_cycle": "100 °C", "earlier_cycles_that_did_grow_where_the_last_doesn't,_if_ten_or_more": {"100 °C": 90}, "C left in broken ligands by its first dose": [7.7, 14, 15, 16, 16, 16, 16], "at_100_°C_where_the_cycles_give_no_growth": {"left_on_each_nm2": {"O*": 9.7, "RhO(Cp)*": 1.8, "CCHC*": 1.7, "C*": 0.11}, "most_limiting_step": "CCHC* → CHC* + C*, in the dose and purge of O2. Its barrier on the bare face is 1.13 eV. Made ten times faster both ways, it raises the growth a few cycles later from 0.14 to 0.3, the most of 45 tried that pile up no residue. Over the last 20 of 200 more cycles the mean growth is 0.083 with that haste, and 0.038 without."}}, "r²SCAN+rVV10": {"outcomes": {"50 to 150 °C": "no growth of Rh, with solid C favoured", "175 to 200 °C": "self-limited growth, with solid C favoured", "225 to 650 °C": "self-limited growth"}, "°C": [100, 150, 200, 250, 300, 350, 400], "Rh in a cycle": [0, 0, 2.2, 2.6, 2.8, 2.8, 2.8], "Rh from the precursor alone, with no sink for its carbon": [0, 0.01, 0, 0, 0, 0, 0], "Rh from the precursor alone, if its residues can form solids, and its carbon graphite, with no barrier": [0, 0.0099, 0.0068, 0, 0, 0.01, 3.1], "earlier_cycles_that_did_grow_where_the_last_doesn't,_if_ten_or_more": {"150 °C": 51}, "C left in broken ligands by its first dose": [8.4, 13, 15, 16, 16, 16, 16], "at_150_°C_where_the_cycles_give_no_growth": {"left_on_each_nm2": {"O*": 14, "CCHC*": 5.4}, "most_limiting_step": "The face is still slowly filling with C, of which the doses remove less than they bring."}}, "optB88-vdW": {"outcomes": {"50 to 75 °C": "no growth of Rh, with solid C favoured", "100 °C": "self-limited growth, with solid C favoured", "125 to 650 °C": "self-limited growth"}, "°C": [100, 150, 200, 250, 300, 350, 400], "Rh in a cycle": [0.78, 2.2, 2.5, 2.8, 3.1, 3.4, 2.5], "Rh from the precursor alone, with no sink for its carbon": [0, 0, 0, 0, 0, 0.0054, 0], "Rh from the precursor alone, if its residues can form solids, and its carbon graphite, with no barrier": [0.0055, 0, 0, 0, 0, 0.11, 3.2], "C left in broken ligands by its first dose": [5.1, 13, 15, 16, 16, 16, 16], "at_75_°C_where_the_cycles_give_no_growth": {"left_on_each_nm2": {"O*": 13, "CCHC*": 4.3, "CH3CO*": 0.99, "RhO(Cp)*": 0.09}, "most_limiting_step": "None was confirmed. Making Rh(C2H4)2(Cp)* → Rh(C2H4)2* + (Cp)* ten times faster both ways raises the growth a few cycles later from 4.7e-05 to 0.00032, the most of 2 tried that pile up no residue, but that gain fades. Over the last 20 of 200 more cycles the mean growth is 2.9e-05 with that haste, and 4.1e-05 without. No other step was followed so long."}}, "RPBE": {"outcomes": {"50 to 300 °C": "no growth of Rh, with solid RhO2 favoured", "325 to 350 °C": "no growth of Rh", "375 to 650 °C": "etching"}, "°C": [100, 150, 200, 250, 300, 350, 400], "Rh in a cycle": [0, 0, 0, 0, 0, -0.074, -1.5], "Rh from the precursor alone, with no sink for its carbon": [0, 0, 0, 0, 0, 0, 0], "Rh from the precursor alone, if its residues can form solids, and its carbon graphite, with no barrier": [0, 0, 0, 0, 0, 0, 0], "C left in broken ligands by its first dose": [0, 0, 0, 0, 0, 0, 0], "at_350_°C_where_the_cycles_give_no_growth": {"left_on_each_nm2": {"O*": 8.0}}}, "rev-vdW-DF2, if every adsorbate crowds every other": {"50 to 75 °C": "no growth of Rh, with solid RhO2 favoured", "100 to 300 °C": "no growth of Rh, with solid C favoured", "325 °C": "no growth of Rh, with solid RhO2 favoured", "350 °C": "self-limited growth, with solid C favoured", "375 to 650 °C": "self-limited growth"}}, "one_simulated_cycle": {"about": "Cycle 3 of rev-vdW-DF2's simulation at 275 °C, on each nm². Only the largest amounts are given.", "doses": [{"dose": "Rh(C2H4)2Cp", "gases_given_off_less_taken_up": {"H2(g)": 6.5, "CO2(g)": 3.3, "H2O(g)": 2.9, "Rh(C2H4)2Cp(g)": -2.8, "C2H4(g)": 2.2, "CO(g)": 0.18}, "left_after_its_purge": {"CCHCHC*": 4.0, "O*": 3.6, "CCHCHCHC*": 0.25}}, {"dose": "O2", "gases_given_off_less_taken_up": {"O2(g)": -24, "CO2(g)": 17, "H2O(g)": 3.7, "H2(g)": 0.66}, "left_after_its_purge": {"O*": 13}}, {"dose": "NH3", "gases_given_off_less_taken_up": {"O2(g)": 0.018}, "left_after_its_purge": {"O*": 13}}]}, "simulated_window_up_to_400_°C": {"rev-vdW-DF2": "150 to 400 °C", "r²SCAN+rVV10": "225 to 400 °C", "optB88-vdW": "125 to 400 °C", "RPBE": "none", "agreement": "The functionals disagree on whether there is one.", "rev-vdW-DF2, if every adsorbate crowds every other": "375 to 400 °C", "rev-vdW-DF2, if the steps whose tops weren't found have no barrier": "150 to 400 °C", "what the precursor's own deposition leaves of each window if its carbon can also become graphite with no barrier": {"rev-vdW-DF2": "150 to 350 °C", "r²SCAN+rVV10": "225 to 375 °C", "optB88-vdW": "125 to 350 °C"}, "caveat": "Within rev-vdW-DF2's window, a long dose of the precursor by itself favours solid C. It might go on decomposing on that solid, which the model can't show, so a real window may end far lower.", "solids_within_a_cycle": "At 275 °C rev-vdW-DF2 favours solid C after Rh(C2H4)2Cp, by 0.69 eV an atom; and RhO2 after O2, by 0.39 eV an atom; and RhO2 after NH3, by 0.39 eV an atom. The model keeps such atoms on top, for another dose to remove, so a real film may be less pure, or that solid.", "self-limited growth, without the window's other conditions": {"rev-vdW-DF2": "125 to 400 °C", "r²SCAN+rVV10": "175 to 400 °C", "optB88-vdW": "100 to 400 °C", "RPBE": "none"}}}